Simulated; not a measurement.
{"formula": "Al2O3", "space_group": "P2/c", "property": "Bader charges", "method": {"name": "r²SCAN, with Bader's analysis of the density", "program": "our DFT code", "known_error": "In our tests on over 100 crystals, our DFT code's and VASP's mean charges of an element differed by 0.01 e in the median, and by about 0.3 e at most, in perchlorates, where our DFT code's match a calculation with all the electrons."}, "notes": ["A Bader charge is not an oxidation state: in a salt it's usually smaller, and in an alloy it also counts how the atoms share the space.", "Our own script averages the atoms' charges, and gives any maximum of the density on a bond between two like atoms of a non-metal or metalloid to those atoms.", "The remaining notes are on the crystal's structure and ground state.", "The gap in r²SCAN is typically 20 to 30% too narrow, by our tests."], "values": {"mean_charges_e": {"Al": 2.58, "O": -1.72}, "mean_basin_volumes_Å3": {"Al": 3.3, "O": 13.1}}, "structure": {"cell": {"a": 5.603, "b": 5.603, "c": 24.011, "beta": 102.69}, "sites": [["Al", "2a", 0, 0, 0], ["Al", "2e", 0, 0.2343, 0.25], ["Al", "4g", 0.1242, 0.2421, 0.125], ["Al", "4g", 0.1703, 0.2733, 0.9201], ["Al", "4g", 0.1921, 0.2646, 0.7088], ["Al", "4g", 0.3213, 0.274, 0.579], ["Al", "4g", 0.3486, 0.0104, 0.8299], ["Al", "4g", 0.3484, 0.4821, 0.329], ["Al", "4g", 0.463, 0.2309, 0.4587], ["O", "4g", 0.078, 0.0265, 0.5819], ["O", "4g", 0.084, 0.4866, 0.588], ["O", "4g", 0.1036, 0.2359, 0.3319], ["O", "4g", 0.1154, 0.2633, 0.8374], ["O", "4g", 0.2325, 0.4813, 0.2522], ["O", "4g", 0.2329, 0.0108, 0.7524], ["O", "4g", 0.2426, 0.231, 0.9976], ["O", "4g", 0.2491, 0.2302, 0.5021], ["O", "4g", 0.4164, 0.0331, 0.9126], ["O", "4g", 0.419, 0.4976, 0.9152], ["O", "4g", 0.4226, 0.2634, 0.6652], ["O", "4g", 0.4305, 0.2363, 0.1619]], "relaxed_in": "r²SCAN", "starting_structure": "a calculated one from the Alexandria database"}, "ground_state": {"method": "r²SCAN", "program": "our DFT code", "energy_above_hull_meV_per_atom": 44, "magnetic_order": "none"}, "notes_on_the_results": {"notes": ["The remaining notes are on the crystal's structure and ground state.", "The crystal lies 44 meV per atom above another structure of this formula, a measured one (COD 2300448) in space group R-3c."]}, "run_times": {"this_property": ["Our DFT code, r²SCAN single point with Bader charges (80 atoms, 50 k-points): 60 s on 16 vCPUs (Intel Xeon)."]}}